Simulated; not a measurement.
{"formula": "Zn(IO3)2", "space_group": "P2_1", "property": "effective masses", "method": {"name": "r²SCAN without spin–orbit coupling or phonons, as the bare bands' conductivity masses, averaged over each edge's carriers at 300 K", "program": "The DFT code and BoltzTraP2 26.3.1", "known_error": "We have no test on bands as narrow as its holes', whose masses depend strongly on the functional, and whose real carriers often hop as small polarons, while in our tests the electrons' masses of 12 semiconductors were 8% off HSE06's."}, "notes": ["A carrier's mass is the harmonic mean over directions.", "The distance to the next band is the least at one k-point, among the states within 0.1 eV of the edge.", "Spin–orbit coupling on its heavy atoms can change the masses markedly.", "Coordinates of k are in the reciprocal axes of the conventional cell.", "The remaining notes are on the crystal's structure and ground state.", "The gap in r²SCAN is typically 20 to 30% too narrow, by our tests."], "structure": {"cell": {"a": 5.493, "b": 5.176, "c": 9.42, "beta": 90.47}, "sites": [["Zn", "2a", 0.2312, 0, 0.2449], ["I", "2a", 0.2629, 0.433, 0.5669], ["I", "2a", 0.2698, 0.9139, 0.8995], ["O", "2a", 0.0129, 0.769, 0.3751], ["O", "2a", 0.0929, 0.7167, 0.776], ["O", "2a", 0.1507, 0.7902, 0.066], ["O", "2a", 0.338, 0.2219, 0.419], ["O", "2a", 0.4465, 0.2318, 0.1036], ["O", "2a", 0.4704, 0.2828, 0.6948]], "relaxed_in": "r²SCAN", "starting_structure": "a calculated one from the Materials Project"}, "values": {"electron_mass_mₑ": 1.5, "electron_masses_by_direction_mₑ": {"at 4° from c": 1.1, "along b": 1.9, "at 4° from the normal to the bc plane": 2.0}, "electron_density_of_states_mass_mₑ": 2.1, "effective_density_of_conduction_states_at_300_K_per_cm3": 7.9e+19, "conduction_bottom_at": "near k = (0.36, 0, −0.06)", "distance_to_the_next_conduction_band_eV": 0.2, "hole_mass_mₑ": 4.2, "hole_masses_by_direction_mₑ": {"along b": 2.9, "at 7° from [10−1]": 4.0, "at 23° from [101]": 8.6}, "hole_density_of_states_mass_mₑ": 8.7, "effective_density_of_valence_states_at_300_K_per_cm3": 6.4e+20, "valence_top_at": "near k = (0.5, 0.2, −0.01)", "distance_to_the_next_valence_band_eV": 0.02}, "ground_state": {"method": "r²SCAN", "program": "dft", "energy_above_hull_meV_per_atom": 0, "magnetic_order": "none"}, "run_times": {"this_property": ["r²SCAN single point with band energies, 5 runs (18 atoms, 36 k-points): from 14 s (bands at 65 k-points) to 35 s (bands at 320 k-points) on 16 vCPUs (AMD EPYC), summing to 2.1 min.", "r²SCAN single point with band energies (18 atoms, 36 k-points, bands at 2 k-points): 16 s on 4 vCPUs (AMD EPYC).", "BoltzTraP2, band interpolation and Boltzmann transport (18 atoms, 6 bands, 567 irreducible k-points): 8 s on 4 vCPUs (AMD EPYC).", "Together these used 35 vCPU-minutes."]}}